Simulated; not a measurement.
{"formula": "Y3Pt2Ge3", "space_group": "Cmcm", "property": "Bader charges", "method": {"name": "r²SCAN, with Bader's analysis of the density", "program": "our DFT code", "known_error": "In our tests on over 100 crystals, our DFT code's and VASP's mean charges of an element differed by 0.01 e in the median, and by about 0.3 e at most, in perchlorates, where our DFT code's match a calculation with all the electrons."}, "notes": ["Sites are numbered by element in the order of the structure's list, and are given only where an element's atoms differ by 0.05 e or more.", "A Bader charge is not an oxidation state: in a salt it's usually smaller, and in an alloy it also counts how the atoms share the space.", "Our own script averages the atoms' charges, and gives any maximum of the density on a bond between two like atoms of a non-metal or metalloid to those atoms.", "Electrons between the atoms, as in an electride, count as an atom's unless the density has a maximum there.", "The values leave out spin–orbit coupling."], "values": {"mean_charges_e": {"Y": 1.73, "Pt": -1.57, "Ge": -0.68}, "charges_of_unlike_sites_e": {"Ge1": -1.27, "Ge2": -0.39}, "mean_basin_volumes_Å3": {"Y": 15.5, "Pt": 25.7, "Ge": 21.8}}, "structure": {"cell": {"a": 4.332, "b": 10.455, "c": 14.415}, "sites": [["Y", "4c", 0, 0.1305, 0.25], ["Y", "8f", 0, 0.4056, 0.1089], ["Pt", "8f", 0, 0.3092, 0.6047], ["Ge", "4c", 0, 0.838, 0.25], ["Ge", "8f", 0, 0.1166, 0.0341]], "relaxed_in": "r²SCAN", "starting_structure": "a calculated one from the Alexandria database"}, "ground_state": {"method": "r²SCAN", "program": "our DFT code", "energy_above_hull_meV_per_atom": 0, "magnetic_order": "none"}, "run_times": {"this_property": ["Our DFT code, r²SCAN single point with Bader charges (16 atoms, 288 k-points): 18 s on 16 vCPUs (AMD EPYC)."]}}